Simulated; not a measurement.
{"formula": "CsTmZnSe3", "space_group": "Cmcm", "property": "band gap under pressure", "method": {"name": "r²SCAN+rVV10, from cells of slightly less and more volume with the shape and atoms relaxed, at 0 K", "program": "our DFT code", "known_error": "In our tests of r²SCAN on nine mostly stiff crystals without moments, the gap's dE/d ln V was on average 1.0 eV from the measured one and its dE/dP 7 meV per GPa, though a soft crystal's error per GPa can be many times that; none of those tests used our PAW files with 4f in the core."}, "notes": ["With 4f held in the core, the band edges are those of the other electrons, and the real crystal may have a 4f level between them.", "The remaining notes are on the crystal's structure and ground state.", "Tm is calculated as trivalent, with its 4f electrons held in the core, so their moment and levels are left out. Its PAW file is pslibrary's, regenerated with an added f projector that was set by agreement with VASP.", "Tm's empty 4f level may really lie below the conduction band, and narrow the gap.", "The gap in r²SCAN+rVV10 is usually too narrow, unless a real 4f level lies inside it."], "caution": "Some of these results are doubtful; see the notes after them.", "structure": {"cell": {"a": 4.08, "b": 15.806, "c": 10.761}, "sites": [["Cs", "4c", 0, 0.2583, 0.25], ["Tm", "4a", 0, 0, 0], ["Zn", "4c", 0, 0.5407, 0.25], ["Se", "4c", 0, 0.946, 0.25], ["Se", "8f", 0, 0.3822, 0.5556]], "relaxed_in": "r²SCAN+rVV10", "starting_structure": "a measured one from the Crystallography Open Database"}, "values": {"gap_slope_with_pressure_meV_per_GPa": -68.9, "gap_slope_with_log_volume_eV": 2.01, "least_direct_gap_slope_with_log_volume_eV": 0.24, "hydrostatic_bulk_modulus_GPa": 29.1}, "ground_state": {"method": "r²SCAN+rVV10", "program": "our DFT code", "energy_above_hull_meV_per_atom": 0, "band_gap_eV": 2.59, "magnetic_order_without_4f_moments": "none"}, "notes_on_the_results": {"notes": ["With 2% less and more volume (steps of 0.02 in ln V), and the shape and atoms relaxed, the pressure changes by +0.61 and −0.55 GPa, which is a bulk modulus of 29.1 GPa. Each 1% of volume changes a by 0.23%, b by 0.56% and c by 0.21%.", "The r²SCAN+rVV10 gap changes by −41 meV when squeezed and by +39 meV when stretched, so dE/d ln V is 2.01 eV and dE/dP is −68.9 meV per GPa.", "The least direct gap changes by −7 meV when squeezed and by +2 meV when stretched, so its dE/d ln V is 0.24 eV and its dE/dP is −8.4 meV per GPa. The two sides differ, so that slope is rough.", "A slope of under 1 eV in the volume is within the method's error, so even its sign is unsure."]}, "run_times": {"this_property": ["Our DFT code, r²SCAN+rVV10 relaxation in a fixed cell, 6 runs (12 atoms, 120 k-points): from 12 s (1 step) to 21 s (4 steps) on 16 vCPUs (AMD EPYC), summing to 1.7 min.", "Our DFT code, r²SCAN+rVV10 single point with band energies, 3 runs (12 atoms, 48 k-points, bands at 54 k-points): 12 to 15 s each on 16 vCPUs (AMD EPYC), summing to 40 s.", "Together these used 38 vCPU-minutes."]}}